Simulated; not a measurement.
{"formula": "ThRu2P2", "space_group": "Pnma", "property": "Bader charges", "method": {"name": "r²SCAN, with Bader's analysis of the density", "program": "our DFT code", "known_error": "In our tests on over 100 crystals, our DFT code's and VASP's mean charges of an element differed by 0.01 e in the median, and by about 0.3 e at most, in perchlorates, where our DFT code's match a calculation with all the electrons."}, "notes": ["Sites are numbered by element in the order of the structure's list, and are given only where an element's atoms differ by 0.05 e or more.", "A Bader charge is not an oxidation state: in a salt it's usually smaller, and in an alloy it also counts how the atoms share the space.", "Our own script averages the atoms' charges, and gives any maximum of the density on a bond between two like atoms of a non-metal or metalloid to those atoms.", "The values leave out spin–orbit coupling."], "caution": "The crystal's structure or ground state is in some doubt; see the notes after the results.", "values": {"mean_charges_e": {"Th": 1.84, "Ru": -0.31, "P": -0.61}, "charges_of_unlike_sites_e": {"P1": -0.49, "P2": -0.73}, "mean_basin_volumes_Å3": {"Th": 19.9, "Ru": 16.0, "P": 15.1}}, "structure": {"cell": {"a": 7.553, "b": 4.154, "c": 10.477}, "sites": [["Th", "4c", 0.2343, 0.25, 0.1689], ["Ru", "4c", 0.1108, 0.25, 0.4506], ["Ru", "4c", 0.1317, 0.25, 0.8687], ["P", "4c", 0.4044, 0.25, 0.4696], ["P", "4c", 0.4695, 0.25, 0.8412]], "relaxed_in": "r²SCAN", "starting_structure": "a calculated one from the Materials Project"}, "ground_state": {"method": "r²SCAN", "program": "our DFT code", "energy_above_hull_meV_per_atom": 0, "magnetic_order": "none"}, "notes_on_the_results": {"notes": ["The remaining notes are on the crystal's structure and ground state.", "Learned potentials relaxed some other structures of this formula and put them higher, and DFT didn't calculate them, so one may still be lower.", "In r²SCAN, a gap as narrow as this crystal's is often half the real one, or less."]}, "run_times": {"this_property": ["Our DFT code, r²SCAN single point with Bader charges (20 atoms, 120 k-points): 60 s on 4 vCPUs (AMD EPYC)."]}}